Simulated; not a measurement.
{"formula": "Ge2SbTe4", "space_group": "C2/m", "property": "plasma frequency and Fermi velocity", "method": {"name": "r²SCAN+rVV10", "program": "The DFT code and BoltzTraP2 26.3.1", "known_error": "In our tests on 28 metals, its plasma frequencies missed the measured ones by 13% in the median and were mostly too high, most of all in the magnets Fe and FeSn, at 1.7 and 2.6 times the measured."}, "notes": ["BoltzTraP2 interpolated the bands from 783 irreducible k-points. The sums over the Fermi surface are at 300 K, without spin–orbit coupling. The plasma frequency is Drude's, unscreened. All electrons are taken to have one mean free path λ, which isn't calculated. Correlations that make electrons heavier are left out."], "structure": {"cell": {"a": 16.068, "b": 4.076, "c": 7.153, "beta": 115.79}, "sites": [["Ge", "4i", 0.2544, 0, 0.282], ["Sb", "2a", 0, 0, 0], ["Te", "4i", 0.1291, 0, 0.4662], ["Te", "4i", 0.3694, 0, 0.04]], "relaxed_in": "r²SCAN+rVV10", "starting_structure": "a calculated one from the Alexandria database"}, "values": {"plasma_frequency_eV": 2.96, "rms_fermi_velocity_1e5_m_per_s": 5.28, "resistivity_times_mean_free_path_1e-16_ohm_m2": 31.0, "lowest_plasma_frequency_eV": 2.69, "highest_plasma_frequency_eV": 3.25, "resistivity_times_mean_free_path_along_best_axis_1e-16_ohm_m2": 27.2, "resistivity_times_mean_free_path_along_worst_axis_1e-16_ohm_m2": 36.2}, "ground_state": {"method": "r²SCAN+rVV10", "program": "dft", "energy_above_hull_meV_per_atom": 87, "magnetic_order": "none"}, "notes_on_the_results": {"notes": ["The plasma frequency is 3.25 eV at 10° from the normal to the bc plane, 2.92 along b and 2.69 at 10° from c, with a root mean square of 2.96. On their own k-mesh, these sums have 0.36 states per eV and atom at the Fermi level.", "The resistivity times λ is 27.2 × 10⁻¹⁶ Ω m² at 7° from a, 30.9 along b and 36.2 at 7° from the normal to the ab plane, with a harmonic mean of 31.0."]}, "run_times": {"this_property": ["r²SCAN+rVV10 single point with band energies, 5 runs (7 atoms, 240 k-points): from 10 s (bands at 112 k-points) to 23 s (bands at 320 k-points) on 16 vCPUs (AMD EPYC), summing to 77 s.", "BoltzTraP2, band interpolation and Boltzmann transport, 3 runs (7 atoms, 3 bands): from 3 s (112 irreducible k-points) to 6 s (783 irreducible k-points) on 4 vCPUs (AMD EPYC), summing to 13 s.", "Together these used 21 vCPU-minutes."]}}